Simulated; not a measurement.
{"formula": "Rb2Se", "space_group": "Fm-3m", "property": "surface energy and band edges", "of": {"face": "(3 3 1)", "termination": "Rb, with Se at 0.46 Å beneath it as cut"}, "method": {"name": "r²SCAN+rVV10 on a slab, with HSE06 for the band edges that are marked so", "program": "dft", "known_error": "In our tests on ten faces, ionisation energies were on average 0.4 eV off in HSE06 and 0.8 in r²SCAN, and up to 1.1 and 1.7 too low (MgO), and seven faces' affinities 0.3 and 0.4 eV off on average, and up to 0.9 and 1.2; the surface energy is untested."}, "notes": ["The band edges are the crystal's own, and leave out the face's states in the gap.", "The cut breaks 8.6 Rb–Se (3.46 Å) bonds per nm², for the two new faces together.", "The slab is bare and stoichiometric. A learned potential (PET-OMat) chose its cut and starting positions, from which r²SCAN+rVV10 relaxed it, with its middle held. A reconstruction may have been missed.", "The remaining notes are on the crystal's structure and ground state.", "The gap in r²SCAN+rVV10 is typically 20 to 30% too narrow, by our tests."], "values": {"surface_energy_J_per_m2": 0.27, "ionisation_energy_eV": 3.62, "electron_affinity_eV": 1.5, "ionisation_energy_hse06_eV": 3.96, "electron_affinity_hse06_eV": 1.24, "gap_at_face_eV": 1.84, "filled_surface_states_above_valence_top_eV": 0.29, "tensile_surface_stress_averaged_over_directions_N_per_m": 0.2, "outer_atoms_move_out_from_slab_middle_A": {"Rb": 0.02}}, "structure": {"cell": {"a": 7.98}, "sites": [["Rb", "8c", 0.25, 0.25, 0.25], ["Se", "4a", 0, 0, 0]], "relaxed_in": "r²SCAN+rVV10", "starting_structure": "a measured one from the Crystallography Open Database", "slab": {"atoms": 36, "thickness_A": 22.0, "surface_cell": {"a": 5.64, "b": 12.62, "gamma": 77.1}}}, "ground_state": {"method": "r²SCAN+rVV10", "program": "dft", "energy_above_hull_meV_per_atom": 0, "magnetic_order": "none"}, "run_times": {"this_property": ["The learned potential PET-OMat, first guess at the structure, which DFT may not use (3 atoms): 10 s on 4 vCPUs (Intel Xeon).", "The learned potential PET-OMat, screening and relaxations of candidate slabs, 3 runs (at most 128 atoms): from 23 s (1 face) to 2.5 min (8 faces) on 16 vCPUs (AMD EPYC), summing to 3.3 min.", "r²SCAN+rVV10 relaxation in a fixed cell, 3 runs (9 k-points, cell with vacuum): from 12 s (9 atoms, 3 steps) to 1.7 min (27 atoms, 4 steps) on 4 vCPUs, summing to 2.6 min.", "r²SCAN+rVV10 relaxation in a fixed cell, 5 runs (cell with vacuum): from 6 s (15 atoms, 9 k-points, 2 steps) to 44 s (48 atoms, 6 k-points, 4 steps) on 16 vCPUs, summing to 2.2 min.", "r²SCAN+rVV10 single point, 12 runs: from 5 s (3 atoms, 96 k-points) to 2.2 min (27 atoms, 8 k-points, cell with vacuum) on 4 vCPUs, summing to 6.3 min.", "r²SCAN+rVV10 single point, 4 runs (cell with vacuum): from 8 s (24 atoms, 12 k-points) to 29 s (48 atoms, 8 k-points) on 16 vCPUs, summing to 78 s.", "r²SCAN+rVV10 single point with band energies, 4 runs (cell with vacuum): from 7 s (15 atoms, 16 k-points, bands at 12 k-points) to 64 s (48 atoms, 8 k-points, bands at 18 k-points) on 16 vCPUs (AMD EPYC), summing to 2.2 min.", "r²SCAN+rVV10 single point with band energies (3 atoms, 4×4×4 k-mesh, bands at 1 k-point): 6 s on 4 vCPUs (Intel Xeon).", "HSE06 single point (3 atoms, 4×4×4 k-mesh): 6 s on 16 vCPUs (AMD EPYC).", "HSE06 single point, 4 runs (cell with vacuum): from 11 s (9 atoms, 9 k-points) to 50 s (36 atoms, 3 k-points) on 16 vCPUs (AMD EPYC), summing to 2.1 min.", "Together these used 3.6 vCPU-hours.", "These runs were for 4 cuts of its faces together."]}}